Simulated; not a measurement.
{"formula": "Rb5ThO5", "space_group": "C2/m", "property": "Bader charges", "method": {"name": "r²SCAN, with Bader's analysis of the density", "program": "our DFT code", "known_error": "In our tests on over 100 crystals, our DFT code's and VASP's mean charges of an element differed by 0.01 e in the median, and by about 0.3 e at most, in perchlorates, where our DFT code's match a calculation with all the electrons."}, "notes": ["Sites are numbered by element in the order of the structure's list, and are given only where an element's atoms differ by 0.05 e or more.", "A Bader charge is not an oxidation state: in a salt it's usually smaller, and in an alloy it also counts how the atoms share the space.", "Our own script averages the atoms' charges, and gives any maximum of the density on a bond between two like atoms of a non-metal or metalloid to those atoms.", "Electrons between the atoms, as in an electride, count as an atom's unless the density has a maximum there.", "The values leave out spin–orbit coupling.", "The remaining notes are on the crystal's structure and ground state.", "r²SCAN can give a metal moments that are too large, or that the real one lacks, and can choose the wrong order."], "caution": "The crystal's structure or ground state is in some doubt; see the notes after the results.", "structure": {"cell": {"a": 12.953, "b": 5.302, "c": 7.747, "beta": 110.7}, "sites": [["Rb", "2a", 0, 0, 0], ["Rb", "4i", 0.3034, 0, 0.1888], ["Rb", "4i", 0.3289, 0, 0.6642], ["Th", "2c", 0, 0, 0.5], ["O", "2d", 0, 0.5, 0.5], ["O", "4i", 0.128, 0, 0.3685], ["O", "4i", 0.1316, 0, 0.7841]], "relaxed_in": "r²SCAN", "starting_structure": "a calculated one from the Alexandria database"}, "values": {"mean_charges_e": {"Rb": 0.81, "Th": 2.63, "O": -1.33}, "charges_of_unlike_sites_e": {"O1": -1.38, "O2": -1.32, "O3": -1.32}, "mean_basin_volumes_Å3": {"Rb": 26.4, "Th": 19.3, "O": 18.3}}, "ground_state": {"method": "r²SCAN", "program": "our DFT code", "energy_above_hull_meV_per_atom": 78, "magnetic_order": "ferromagnetic", "kind_of_order_is_decided_in_this_method": false}, "notes_on_the_results": {"notes": ["The basins leave out 3% of the cell, where the density is under 0.001 electrons per bohr³.", "The remaining notes are on the crystal's structure and ground state.", "The magnetic order is undecided, since the lowest states are too close to rank with confidence.", "The ground state's Fermi level lies about 0.2 eV below a gap of about 1.9 eV, with 1 hole between them for every 11 atoms. The crystal's carriers and moments are those of holes in its anions' p bands. A functional without exact exchange spreads such holes too far, and so can a hybrid on the same symmetric structure. A real crystal would probably trap them, on single anions or in bonds between two, and not be a magnetic metal."]}, "run_times": {"this_property": ["Our DFT code, r²SCAN single point with Bader charges (11 atoms, 400 k-points, spin-polarised): 81 s on 16 vCPUs (Intel Xeon)."]}}